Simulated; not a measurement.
{"compound": "Ga2(C8H15N2)2(Et)4", "formula": "C24H50Ga2N4", "g_per_mol": 534.1, "ligands_with_charges_guessed_from_their_bond_lengths": {"C8H15N2": "CCC(C)N=C1CCC[N-]1, bound by 2 N to 2 metal atoms in the start", "Et": "C[CH2-], bound by 1 C in the start"}, "crystal": "This packing is hypothetical. The start is the measured structure of Al2(C8H15N2)2(Et)4 (at 170 K, Wasslen et al., 2010, doi:10.1039/c0dt00267d; COD 7026207), with its Al replaced by Ga. A real crystal of the compound, if there is one, may pack or join in another way, which would probably make it less volatile. As it's used here, it's in P2_1/c and is made of molecules, with 2 C24H50Ga2N4 in a primitive cell.", "method": "Plane-wave PAW DFT in VASP 6.6.1, at 520 eV, without spin–orbit coupling. rev-vdW-DF2 relaxed the crystal, with its cell and in its starting symmetry unless a mode at Γ proved clearly unstable, and the free molecule. r²SCAN-D4, r²SCAN+rVV10 and, in all but the dearest crystals, PBE0-D4 are single points on those structures. The compound is taken to stay this crystal and to evaporate whole: melting, other crystal forms, the loss of a ligand and decomposition weren't calculated, so a value doesn't show that it can be sublimed. Each molecule is in a cube that keeps it over 9 Å from its images, with a dipole correction. The crystal's k-mesh is 2×2×1 for its energies, in a primitive cell of 8.1×8.6×19.4 Å, and repeats over at least 10.5 Å for its relaxation. PBE0's exact exchange is cut off at 7 Å in both phases. No other size of molecule was tried in the vapour. Every method shares rev-vdW-DF2's harmonic vibrations. The crystal has no thermal expansion or disorder, which overstates the entropy of sublimation and the pressure. The gas is ideal, with one conformer and any mirror image. Above its melting point the real pressure is the liquid's, which is lower. The vibrations come from finite differences, of 0.015 Å in the gas and 0.015 Å in the crystal, in a cell of 320 atoms at one k-point, with Phonopy and no dipole–dipole correction. Imaginary modes count as real, and none as under 8 cm⁻¹. By our own approximation, each group that can turn has a weak further spring, so that its entropy tends to a free rotor's and doesn't grow without limit.", "known_errors": ["In a check against measurements, rev-vdW-DF2 met our marks for enthalpies and temperatures, but missed our mark for changes between like compounds. They're mostly halides, carbonyls, cyclopentadienyls and β-diketonates, with no amide or alkoxide. Some vibrations, single points and gases' shapes were redone after its first scores.", "On 69 measured crystals the enthalpy's mean error was 13% in rev-vdW-DF2, 13% in r²SCAN-D4, 19% in r²SCAN+rVV10 and 11% in PBE0-D4, with biases of +8%, +3%, +17% and +3%. Part of that is the measurements', as two of one compound differ by 13% on average, in the 39 that have several. In rev-vdW-DF2 the change between 92 like pairs was off by 14 kJ/mol (81% of its mean size), with the right sign in 40 of the 53 changes of 10 kJ/mol or more.", "On 29, the kelvins at which a measured pressure is reached were off by 8%, 12%, 8% and 12%, in that order of methods, and the pressures by a mean 1.0, 1.6, 1.0 and 1.7 powers of ten. For the 16 metal-organics, hypothetical packings included, log10 of the calculated pressure over the measured one averaged +1.2, +1.9, +0.1 and +2.4, and 9 M(acac)3's entropies of sublimation were 12 to 20% too high, which r²SCAN+rVV10's high enthalpies offset.", "Hypothetical packings were off by 24% in 25 enthalpies and 15% in 6 temperatures, in rev-vdW-DF2. The worst temperature, ZrBr4's, was off by -44%.", "A second DFT program, our DFT code, repeated 44 early crystals' static energies on the same structures. It differed by a mean 1.5% in r²SCAN+rVV10, but was always lower in rev-vdW-DF2: by 4 to 7% for compounds with carbon, and by up to 18% for halides.", "In small crystals, 680 eV (six tested) or finer grids (five) moved the static energies by 0.6% at most. Another 3 Å on the least vacuum and the mesh's least repeat (eleven) moved them by up to 0.3%, or 2% in SbI3. A larger cell for the vibrations moved six crystals' entropies by up to 1.6%, and their lowest optical modes by up to 7%, but in 39 whose first cell had forces of over 0.04 eV/Å it moved the entropy by up to 6%, and in 17 of those a low mode by 10 to 58%. ", "For a random 30 early molecules of over 35 atoms, a longer search of the gas's shapes, from another seed, gained at most 0.6 kJ/mol (0.3% of the static energy). "], "spin": {"net_unpaired_electrons": "0", "about": "No other spin of the crystal's own molecule was calculated. The monomer's spin was chosen separately."}, "sublimation": [{"change": "Ga2(C8H15N2)2(Et)4, crystal → Ga2(C8H15N2)2(Et)4, gas", "static_energy_kJ_per_mol": {"rev-vdW-DF2": 164.3, "r²SCAN-D4": 145.2, "r²SCAN+rVV10": 167.2, "PBE0-D4": 138.3, "range": "28.9 kJ/mol, 19% of their mean size"}, "enthalpy_at_298_K_kJ_per_mol": {"rev-vdW-DF2": 161.6, "r²SCAN-D4": 142.4, "r²SCAN+rVV10": 164.4, "PBE0-D4": 135.5, "range": "28.9 kJ/mol, 19% of their mean size"}, "entropy_at_298_K_and_1_bar_J_per_mol_K": 254, "zero_point_change_kJ_per_mol": -2.2}, {"change": "1/2 Ga2(C8H15N2)2(Et)4, crystal → GaC12H25N2 (the monomer), gas", "static_energy_kJ_per_mol": {"rev-vdW-DF2": 125.9, "r²SCAN-D4": 120.1, "r²SCAN+rVV10": 133.5, "PBE0-D4": 118.0, "range": "15.5 kJ/mol, 12% of their mean size"}, "enthalpy_at_298_K_kJ_per_mol": {"rev-vdW-DF2": 120.3, "r²SCAN-D4": 114.6, "r²SCAN+rVV10": 127.9, "PBE0-D4": 112.5, "range": "15.4 kJ/mol, 13% of their mean size"}, "entropy_at_298_K_and_1_bar_J_per_mol_K": 257, "zero_point_change_kJ_per_mol": -6.3}], "vapour_pressure_over_the_crystal": {"°C": [25, 75, 125, 175], "log10_Pa": {"r²SCAN-D4": [-1.7, 1.2, 3.3, 5.0], "r²SCAN+rVV10": [-4.0, -0.8, 1.6, 3.4], "PBE0-D4": [-1.3, 1.5, 3.6, 5.2]}, "K_at_which_it_is_133_Pa_(1_Torr)": {"rev-vdW-DF2": 386, "r²SCAN-D4": 368, "r²SCAN+rVV10": 411, "PBE0-D4": 361, "range": "50 K, 13% of their mean size"}, "share_of_the_molecules_there": {"Ga2(C8H15N2)2(Et)4": {"rev-vdW-DF2": 2e-06, "r²SCAN-D4": 8.4e-05, "r²SCAN+rVV10": 1.7e-05, "PBE0-D4": 0.00035}, "GaC12H25N2 (the monomer)": {"rev-vdW-DF2": 1.0, "r²SCAN-D4": 1.0, "r²SCAN+rVV10": 1.0, "PBE0-D4": 1.0}}}, "parts_of_the_first_static_energy_kJ_per_mol": {"parting_the_rigid_molecules_in_rev-vdW-DF2": 169.9, "their_relaxing_in_the_gas_in_rev-vdW-DF2": -5.5, "the_D4_term_of_r²SCAN-D4": 103.6, "the_D4_term_of_PBE0-D4": 160.9}, "in_rev-vdW-DF2": {"mean_bonds_Å": {"relaxed_crystal": {"Ga–N": 2.019, "Ga–C": 2.004}, "gas": {"Ga–N": 2.015, "Ga–C": 2.002}}, "crystal": {"density_g_per_cm3": 1.342, "short_contacts_between_molecules_Å": {"H···H": 2.16, "C···H": 2.81, "C···C": 3.64}, "lowest_optical_modes_at_Γ_cm-1": "28 30 35 38 39 46 48 52 56 59 61 64", "space_group": "P2_1/c", "hall_symbol": "-P 2ybc", "cell_Å_and_degrees": [8.061, 19.351, 10.63, 90.0, 127.161, 90.0], "fractional_sites": "Ga 0.6073 0.9344 0.1517; N 0.4872 0.0203 0.1742; N 0.4169 0.8952 0.9300; C 0.5464 0.0845 0.1707; C 0.0061 0.7772 0.8917; C 0.4382 0.7660 0.9620; C 0.8250 0.8947 0.4814; C 0.9658 0.8955 0.1610; C 0.5509 0.1313 0.2882; C 0.4066 0.0202 0.2671; C 0.5183 0.0809 0.3825; C 0.1588 0.8370 0.9458; C 0.2983 0.8302 0.8932; C 0.6443 0.8701 0.3155; C 0.8766 0.9577 0.1912; H 0.9080 0.7848 0.9307; H 0.0863 0.7273 0.9405; H 0.9025 0.7722 0.7619; H 0.3443 0.7184 0.9133; H 0.5484 0.7651 0.9332; H 0.5284 0.7645 0.0913; H 0.8545 0.8596 0.5752; H 0.7965 0.9465 0.5083; H 0.9715 0.8985 0.4947; H 0.1228 0.9052 0.1944; H 0.8659 0.8814 0.0348; H 0.9769 0.8492 0.2264; H 0.4227 0.1692 0.2226; H 0.6958 0.1614 0.3611; H 0.2356 0.0283 0.1876; H 0.4358 0.9703 0.3264; H 0.6700 0.0636 0.4891; H 0.4284 0.1032 0.4194; H 0.0719 0.8861 0.8982; H 0.2571 0.8414 0.0754; H 0.1925 0.8245 0.7634; H 0.5017 0.8644 0.3071; H 0.6795 0.8180 0.2954; H 0.8602 0.0024 0.1206; H 0.9835 0.9737 0.3163"}, "gas": {"Ga2(C8H15N2)2(Et)4": {"search": "The learned potential OrbMol-v2 relaxed 56 shaken starts, with any groups turned, and no other isomer tried. DFT relaxed the shape that it has in the crystal's start, and the potential's lowest. The second ended lower, by 2.3 kJ/mol.", "ligand_atoms_at_bonding_distance": "Ga has 2 C and 2 N (×2)", "dipole_D": 0.84, "symmetry_within_0.3_Å": {"symmetry_number": 1, "is_chiral": true}, "lowest_modes_cm-1": "29 35 51 57 64 66 70 73 76 79 82 86", "structure_Å": "Ga -1.503 0.873 0.533; Ga 1.634 -0.634 -0.567; N 0.210 1.356 1.477; N -0.055 -1.287 -1.420; N -1.262 0.708 -1.466; N 1.334 -0.701 1.434; C 1.016 0.444 2.032; C -0.975 -0.490 -1.969; C -4.125 2.766 -3.025; C 1.540 -4.323 2.676; C -1.009 2.127 -3.494; C 3.374 -1.845 2.334; C -3.319 2.478 2.232; C -1.999 -1.074 2.741; C 3.233 -1.776 -2.729; C 3.286 1.770 -0.345; C 1.571 0.938 3.368; C -1.698 -1.210 -3.108; C 0.348 2.629 2.201; C -0.197 -2.653 -1.938; C 0.758 2.212 3.622; C -0.848 -2.467 -3.316; C -3.361 1.487 -2.680; C 1.229 -3.127 1.776; C -1.891 1.759 -2.295; C 1.843 -1.808 2.270; C -2.714 2.446 0.820; C -2.075 -0.914 1.218; C 3.042 -1.915 -1.211; C 2.042 1.251 -1.077; H -5.180 2.549 -3.250; H -3.698 3.272 -3.904; H -4.101 3.478 -2.184; H 0.999 -5.218 2.336; H 2.613 -4.569 2.680; H 1.236 -4.126 3.717; H 0.008 2.372 -3.154; H -0.935 1.304 -4.222; H -1.416 3.004 -4.021; H 3.717 -2.571 3.087; H 3.803 -2.131 1.363; H 3.779 -0.860 2.610; H -3.922 1.576 2.426; H -3.980 3.349 2.387; H -2.547 2.516 3.019; H -2.329 -2.074 3.076; H -2.626 -0.335 3.265; H -0.968 -0.939 3.111; H 4.021 -2.445 -3.117; H 2.310 -2.009 -3.287; H 3.516 -0.747 -3.005; H 4.165 1.125 -0.518; H 3.569 2.791 -0.658; H 3.127 1.803 0.747; H 2.648 1.152 3.246; H 1.483 0.189 4.167; H -2.719 -1.456 -2.761; H -1.805 -0.594 -4.010; H 1.137 3.243 1.725; H -0.585 3.206 2.167; H -0.854 -3.241 -1.265; H 0.776 -3.161 -1.976; H -0.144 1.973 4.209; H 1.320 2.990 4.156; H -0.067 -2.273 -4.069; H -1.430 -3.340 -3.641; H -3.852 0.982 -1.829; H -3.414 0.789 -3.532; H 0.137 -2.983 1.713; H 1.581 -3.327 0.750; H -1.911 2.646 -1.639; H 1.464 -1.660 3.298; H -2.195 3.396 0.602; H -3.534 2.379 0.083; H -3.120 -1.050 0.880; H -1.485 -1.700 0.722; H 2.842 -2.966 -0.945; H 3.988 -1.651 -0.706; H 1.183 1.912 -0.900; H 2.222 1.251 -2.168"}, "GaC12H25N2 (the monomer)": {"search": "The learned potential OrbMol-v2 relaxed 80 shaken starts, with its groups turned and its ligands swung about the metal. DFT relaxed the shape that it has in the crystal's start, and the potential's lowest. The second ended lower, by 65.7 kJ/mol.", "net_unpaired_electrons": 0, "ligand_atoms_at_bonding_distance": "Ga has 2 C and 2 N", "dipole_D": 2.23, "symmetry_within_0.3_Å": {"symmetry_number": 1, "is_chiral": true}, "lowest_modes_cm-1": "38 40 51 56 62 83 88 97 117 138 145 162", "structure_Å": "Ga 0.283 0.011 -1.299; N 0.415 -0.285 0.739; N -1.083 1.087 -0.189; C -0.528 0.623 0.933; C -1.688 -2.183 -1.483; C 1.953 2.409 -0.901; C -0.873 -2.433 2.471; C 2.621 -1.023 1.448; C -1.043 1.324 2.170; C -1.945 2.226 0.097; C -0.574 -1.484 -2.270; C 1.761 1.216 -1.844; C -2.269 2.071 1.603; C 0.573 -2.407 1.984; C 1.130 -0.985 1.790; H -2.187 -2.968 -2.075; H -2.462 -1.467 -1.163; H -1.295 -2.660 -0.572; H 2.116 2.079 0.138; H 1.066 3.062 -0.895; H 2.817 3.033 -1.187; H -1.248 -3.464 2.559; H -0.965 -1.960 3.463; H -1.536 -1.896 1.774; H 3.194 -1.541 2.231; H 2.776 -1.560 0.497; H 3.024 -0.006 1.332; H -0.267 2.021 2.538; H -1.284 0.636 2.992; H -1.418 3.183 -0.098; H -2.849 2.217 -0.532; H -0.970 -1.071 -3.215; H 0.208 -2.206 -2.563; H 2.683 0.611 -1.896; H 1.569 1.563 -2.874; H -3.166 1.443 1.720; H -2.460 3.032 2.101; H 0.659 -2.939 1.019; H 1.220 -2.944 2.700; H 1.001 -0.434 2.745"}}}, "run_times": ["r²SCAN single point on a molecule, to choose its spin, in VASP (80 atoms): 193 s on 32 vCPUs (AMD EPYC).", "rev-vdW-DF2 relaxation of a crystal and its cell in VASP (160 atoms): 1,646 s on 16 vCPUs (AMD EPYC).", "rev-vdW-DF2 force constants of a crystal by finite differences in VASP, 14 runs (320 atoms): 1,988 to 2,923 s each on 32 vCPUs (AMD EPYC).", "phonons and free energies from the force constants, in Phonopy (160 atoms): 6 s on 4 vCPUs (Intel Xeon).", "single points on a crystal, up to r²SCAN+rVV10, in VASP (160 atoms): 616 s on 16 vCPUs (AMD EPYC).", "single points on a crystal, up to PBE0, in VASP (160 atoms): 3,752 s on 16 vCPUs (AMD EPYC).", "rev-vdW-DF2 single point on a molecule in its crystal's shape, in VASP (80 atoms): 176 s on 32 vCPUs (AMD EPYC).", "a search of a molecule's shapes, with the learned potential OrbMol-v2, 3 runs (40 to 80 atoms): 199 to 344 s each on 8 vCPUs (Intel Xeon).", "rev-vdW-DF2 relaxation of a molecule in VASP, 2 runs (80 atoms): 546 to 618 s each on 32 vCPUs (AMD EPYC).", "rev-vdW-DF2 force constants of a molecule by finite differences in VASP, 20 runs (80 atoms): 935 to 2,023 s each on 32 vCPUs (AMD EPYC, Intel Xeon).", "single points on a molecule, up to r²SCAN+rVV10, in VASP (80 atoms): 460 s on 32 vCPUs (Intel Xeon).", "single points on a molecule, up to PBE0, in VASP (80 atoms): 431 s on 32 vCPUs (Intel Xeon).", "r²SCAN single point on a molecule, to choose its spin, in VASP (40 atoms): 52 s on 16 vCPUs (AMD EPYC).", "rev-vdW-DF2 relaxation of a molecule in VASP, 2 runs (40 atoms): 390 to 1,191 s each on 16 vCPUs (AMD EPYC).", "rev-vdW-DF2 force constants of a molecule by finite differences in VASP, 6 runs (40 atoms): 1,432 to 1,987 s each on 16 vCPUs (AMD EPYC).", "single points on a molecule, up to r²SCAN+rVV10, in VASP (40 atoms): 416 s on 16 vCPUs (AMD EPYC).", "single points on a molecule, up to PBE0, in VASP (40 atoms): 182 s on 16 vCPUs (AMD EPYC)."]}